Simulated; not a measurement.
{"material": "amorphous SiO₂/largely crystalline HfO₂ with an oxide layer of 75% Sc and 25% Ti", "family": "dipole layers between amorphous silica and largely crystalline hafnia", "design": {"dopant": "Ti", "codopant": "Sc", "share": 75}, "added_cations_1e14_per_cm2": {"Sc": 5.44, "Ti": 1.81}, "method": "Learned potentials made this structure. NEP89 quenched the two films, and PET-MAD relaxed them, and then, with every mass set to 25 u, melted the middle of the stack at 5000 K, held it at 3200 K for 4.5 ps, cooled it to 1400 K in 9 ps and then to 100 K, and relaxed it. r²SCAN at 500 eV (PAW, Γ point, dipole correction) then relaxed it for up to 12 steps, towards 0.12 eV/Å. Atoms tagged 0 stayed where the potentials put them, and those tagged 2 moved as one body. The undoped stacks' and crystalline oxides' values were calculated beforehand in the DFT code, with the same PAW files. A threshold shift is the vacuum step of a blank, which is the same stack with a layer of HfO₂, less this stack's.", "check_against_measurements": "This method missed its check: for six elements, differences between mean shifts were 0.32 V off, where 0.25 was allowed and predicting no change gives 0.44. That supports a large change's direction, and not its size. The other quantities are unchecked. Measured with Sc alone, in other stacks: −0.05 V for a whole film of its oxide, with fixed charge taken out (Adachi et al., ECS Transactions 11(4), 157, 2007). Measured with Ti alone, in other stacks: about +0.25 V for 1 nm of its oxide (Maeng et al., Applied Physics Letters 96, 082905, 2010).", "limits": "There is no silicon channel, gate metal or fixed charge, and the layer was put at the interface by hand. The potentials have no explicit long-range electrostatics. PET-MAD's energies favour large dipoles more than r²SCAN's do, so it probably exaggerates differences between layers. The slab's free faces can set its gap. The melt's height is fixed by an assumed volume for each oxide, which the added thickness mostly repeats.", "note": "This is one small glass. Its step scatters from glass to glass by 0.6 to 1.2 V, depending on the layer, so only the mean of many is a prediction. A state's shares are as the DFT code divides it among the atoms, and another division would give other shares.", "zero_of_the_shifts": "The blank only adds HfO₂ to HfO₂, which should shift nothing, yet its vacuum step lies 0.26 ± 0.05 V from that of the stack with no layer, for an unknown cause. So the zero of these shifts is unsure by about that much, and those from the blank were mostly more negative than the measured ones. This layer's mean shift is negative from the blank and positive from the stack with no layer, so the calculation doesn't show which way it moves a threshold.", "threshold_shift_of_all_cells_V": {"mean": -0.134, "standard_error": 0.06, "cells": 128, "mean_from_the_stack_with_no_layer": 0.131}, "r2SCAN": {"vacuum_step_hafnia_less_silica_eV": -1.58, "slab_gap_eV": 3.315, "highest_filled_state_shares": {"O": 0.94, "Si": 0.02, "Hf": 0.01, "Sc": 0.03, "Ti": 0.0}, "lowest_empty_state_shares": {"O": 0.22, "Si": 0.01, "Hf": 0.03, "Sc": 0.0, "Ti": 0.73}, "threshold_shift_V": 0.021, "largest_force_left_eV_per_angstrom": 0.555, "dopants": {"Sc": {"effective_coordination_number": 5.46, "oxygen_bond_angstrom": 2.108, "share_of_its_oxygens_on_Si": 0.28, "share_of_its_oxygens_on_Hf": 0.72}, "Ti": {"effective_coordination_number": 3.72, "oxygen_bond_angstrom": 1.844, "share_of_its_oxygens_on_Si": 0.38, "share_of_its_oxygens_on_Hf": 0.62}}, "Si_O_Si_bridges": 41, "oxygens_on_one_Si": 14, "O_O_bonds": 0}, "structure_from_the_learned_potentials": {"cell_angstrom": [10.5, 10.5, 29.0], "elements": "O O Si O O O O Si Si O O Si O O O Si O O Si Si Si O O Si O O O Si O O Si Si O O O O O Si Si O O O Si Si O O Si O O Si O O O O O O O O O Si O Si Si O O O O Si Si O O Si O Hf O Hf O Hf Hf O O Hf Hf O O O O Hf O O O O O O O Hf O Hf O Hf O Hf O O Hf O O Hf O O O Hf O Hf O O O O O Hf O O O Hf O O O O Hf Hf O Hf Hf Hf O O O Hf O O O O O Hf Sc O O Sc Sc Sc O O Sc O O O Ti O O O O O Sc Ti O", "tags": "011101000101001110010010000011001100010010101110111010100001101011110111112211121121222211222112111112122111222222221111121112121221121222211222111111111111111111111", "positions_angstrom": [[2.293, 9.936, 7.313], [7.85, 0.179, 10.138], [2.573, 9.301, 15.315], [2.811, 5.776, 10.829], [10.026, 10.475, 7.519], [9.023, 10.456, 14.542], [7.614, 9.796, 6.21], [3.198, 8.731, 6.719], [0.568, 2.601, 8.786], [6.631, 0.092, 14.956], [9.346, 1.275, 5.422], [7.052, 9.513, 11.026], [1.461, 1.271, 8.794], [9.196, 4.045, 5.553], [4.146, 4.361, 13.628], [6.123, 6.855, 9.767], [7.492, 9.478, 12.553], [6.15, 9.936, 8.365], [1.002, 10.329, 8.213], [7.49, 5.229, 11.752], [3.392, 6.002, 7.595], [3.493, 7.612, 7.872], [7.112, 8.079, 10.243], [0.441, 7.893, 5.919], [5.853, 1.203, 6.404], [0.282, 7.858, 7.56], [1.754, 5.787, 7.662], [6.083, 5.442, 6.861], [0.227, 6.37, 9.909], [5.611, 10.355, 10.804], [0.398, 6.431, 8.371], [9.341, 2.633, 6.342], [8.623, 6.391, 11.686], [3.599, 3.359, 11.166], [2.081, 8.043, 5.647], [0.166, 2.857, 7.244], [4.703, 9.292, 6.237], [3.0, 4.36, 9.995], [6.062, 10.117, 6.749], [10.09, 9.16, 5.338], [6.276, 2.218, 16.339], [6.029, 2.026, 8.864], [3.637, 7.12, 11.33], [9.2, 10.286, 6.113], [0.932, 9.345, 9.575], [1.633, 3.729, 9.386], [1.159, 8.988, 11.171], [9.614, 5.577, 7.775], [9.846, 2.481, 12.737], [3.465, 3.086, 12.82], [9.954, 2.699, 9.968], [6.267, 6.156, 8.304], [2.149, 7.753, 15.241], [4.55, 5.86, 6.394], [0.766, 10.287, 12.002], [10.116, 6.56, 5.407], [7.469, 5.895, 6.088], [5.995, 3.833, 6.865], [8.076, 2.392, 7.322], [6.356, 0.569, 9.516], [4.669, 7.422, 10.118], [9.087, 5.544, 6.198], [9.68, 3.373, 11.423], [3.85, 4.76, 8.565], [0.286, 7.752, 11.927], [0.057, 4.774, 11.927], [6.325, 5.572, 10.724], [10.208, 6.338, 11.428], [6.465, 2.39, 7.347], [8.138, 3.833, 11.308], [2.666, 8.407, 11.388], [7.677, 9.602, 14.146], [4.746, 4.418, 17.982], [1.14, 6.15, 19.544], [4.622, 0.529, 21.653], [8.114, 1.791, 23.232], [2.663, 9.917, 19.952], [4.628, 5.891, 19.499], [0.918, 0.776, 19.552], [6.36, 2.942, 23.661], [7.979, 9.986, 17.791], [8.053, 6.56, 15.826], [9.86, 4.376, 22.13], [9.854, 9.899, 19.989], [4.621, 5.779, 21.647], [9.867, 0.5, 23.606], [1.111, 0.534, 21.648], [4.616, 7.038, 23.229], [8.404, 2.202, 17.832], [6.113, 5.939, 15.554], [9.87, 8.192, 23.659], [8.117, 8.507, 21.846], [4.619, 8.506, 21.84], [9.644, 5.46, 15.203], [4.463, 6.92, 12.732], [4.615, 1.791, 23.232], [6.363, 7.167, 19.88], [8.054, 6.032, 19.527], [0.837, 5.051, 17.828], [6.332, 8.66, 18.485], [6.441, 4.609, 19.923], [1.112, 1.791, 23.231], [3.417, 1.862, 19.351], [1.111, 3.258, 21.839], [1.113, 7.042, 23.226], [1.724, 4.888, 15.204], [7.803, 7.36, 17.795], [9.759, 8.688, 18.072], [6.371, 0.5, 23.604], [4.614, 3.253, 21.837], [2.864, 5.749, 23.591], [9.867, 9.628, 22.132], [8.11, 5.784, 21.648], [2.863, 4.372, 22.127], [8.111, 3.257, 21.841], [1.106, 5.782, 21.646], [4.405, 1.872, 13.403], [4.685, 7.449, 18.032], [9.84, 4.692, 19.986], [9.93, 3.468, 18.392], [2.939, 7.108, 19.85], [2.864, 8.189, 23.657], [2.804, 4.621, 19.845], [3.077, 8.653, 18.443], [1.162, 2.375, 18.137], [6.365, 5.749, 23.605], [9.861, 2.028, 19.876], [6.364, 8.19, 23.662], [4.762, 1.148, 15.167], [6.37, 9.624, 22.135], [8.122, 0.533, 21.65], [0.89, 6.392, 16.09], [6.531, 3.392, 17.99], [6.363, 4.376, 22.131], [6.232, 1.876, 19.32], [9.862, 2.943, 23.659], [2.864, 0.5, 23.599], [8.116, 7.039, 23.233], [2.863, 2.94, 23.657], [1.267, 7.656, 18.021], [9.775, 7.201, 19.535], [1.116, 8.508, 21.835], [9.861, 5.75, 23.601], [2.867, 9.624, 22.132], [0.176, 0.799, 13.509], [10.453, 2.183, 15.453], [4.771, 10.033, 18.253], [2.999, 3.341, 18.08], [0.443, 3.82, 14.236], [8.172, 0.784, 19.553], [0.272, 10.472, 17.774], [9.802, 7.752, 16.321], [8.091, 1.024, 16.17], [4.043, 9.802, 14.88], [1.937, 2.797, 13.264], [2.516, 9.77, 16.894], [4.777, 0.769, 19.66], [3.316, 2.006, 16.378], [7.624, 8.111, 14.726], [8.158, 4.737, 17.87], [6.493, 9.9, 20.066], [1.496, 10.4, 14.75], [1.412, 1.138, 16.389], [5.268, 5.713, 13.913], [6.876, 5.182, 13.228]]}, "structure_after_r2SCAN": {"cell_angstrom": [10.5, 10.5, 29.0], "elements": "O O Si O O O O Si Si O O Si O O O Si O O Si Si Si O O Si O O O Si O O Si Si O O O O O Si Si O O O Si Si O O Si O O Si O O O O O O O O O Si O Si Si O O O O Si Si O O Si O Hf O Hf O Hf Hf O O Hf Hf O O O O Hf O O O O O O O Hf O Hf O Hf O Hf O O Hf O O Hf O O O Hf O Hf O O O O O Hf O O O Hf O O O O Hf Hf O Hf Hf Hf O O O Hf O O O O O Hf Sc O O Sc Sc Sc O O Sc O O O Ti O O O O O Sc Ti O", "tags": "011101000101001110010010000011001100010010101110111010100001101011110111112211121121222211222112111112122111222222221111121112121221121222211222111111111111111111111", "positions_angstrom": [[2.293, 9.936, 7.313], [7.74, 0.164, 10.251], [2.344, 9.104, 14.759], [2.789, 5.711, 10.878], [10.026, 10.475, 7.519], [8.653, 10.146, 14.429], [7.614, 9.796, 6.21], [3.198, 8.731, 6.719], [0.568, 2.601, 8.786], [6.274, -0.226, 14.911], [9.346, 1.275, 5.422], [6.874, 9.435, 10.987], [1.461, 1.271, 8.794], [9.196, 4.045, 5.553], [4.394, 4.214, 13.4], [6.079, 6.806, 9.773], [7.164, 9.202, 12.529], [6.15, 9.936, 8.365], [1.002, 10.329, 8.213], [7.524, 5.278, 11.793], [3.392, 6.002, 7.595], [3.493, 7.612, 7.872], [7.057, 8.052, 10.144], [0.441, 7.893, 5.919], [5.853, 1.203, 6.404], [0.282, 7.858, 7.56], [1.754, 5.787, 7.662], [6.083, 5.442, 6.861], [0.273, 6.381, 9.905], [5.463, 10.302, 10.733], [0.398, 6.431, 8.371], [9.341, 2.633, 6.342], [8.647, 6.42, 11.61], [3.77, 3.311, 10.942], [2.081, 8.043, 5.647], [0.166, 2.857, 7.244], [4.703, 9.292, 6.237], [3.002, 4.354, 9.948], [6.062, 10.117, 6.749], [10.09, 9.16, 5.338], [6.007, 2.17, 15.831], [6.029, 2.026, 8.864], [3.601, 7.063, 11.382], [9.2, 10.286, 6.113], [0.997, 9.276, 9.509], [1.613, 3.724, 9.402], [1.153, 8.962, 11.113], [9.614, 5.577, 7.775], [9.898, 2.386, 12.547], [3.596, 3.018, 12.552], [9.86, 2.757, 9.86], [6.267, 6.156, 8.304], [1.954, 7.537, 14.724], [4.55, 5.86, 6.394], [0.611, 10.291, 11.777], [10.116, 6.56, 5.407], [7.469, 5.895, 6.088], [5.995, 3.833, 6.865], [8.076, 2.392, 7.322], [6.288, 0.567, 9.523], [4.624, 7.346, 10.159], [9.087, 5.544, 6.198], [9.644, 3.378, 11.337], [3.85, 4.76, 8.565], [0.3, 7.735, 11.928], [0.035, 4.745, 11.852], [6.316, 5.574, 10.802], [10.233, 6.329, 11.406], [6.465, 2.39, 7.347], [8.093, 3.833, 11.39], [2.647, 8.371, 11.429], [7.296, 9.264, 14.121], [4.378, 4.394, 17.527], [0.94, 6.156, 19.131], [4.341, 0.578, 21.179], [7.833, 1.839, 22.758], [2.371, 9.972, 19.474], [4.353, 5.883, 19.022], [0.627, 0.753, 19.098], [6.079, 2.99, 23.187], [7.773, 10.005, 17.392], [8.014, 6.164, 15.524], [9.579, 4.425, 21.655], [9.566, 9.905, 19.522], [4.34, 5.827, 21.173], [9.586, 0.549, 23.132], [0.829, 0.583, 21.174], [4.335, 7.087, 22.755], [8.115, 2.273, 17.347], [6.056, 5.323, 15.654], [9.588, 8.24, 23.185], [7.836, 8.555, 21.372], [4.338, 8.554, 21.366], [9.72, 5.207, 14.81], [4.417, 6.829, 12.79], [4.334, 1.84, 22.758], [6.091, 7.209, 19.446], [7.802, 6.065, 19.073], [0.587, 4.988, 17.51], [6.082, 8.67, 18.041], [6.206, 4.664, 19.345], [0.83, 1.84, 22.756], [3.163, 1.951, 18.71], [0.83, 3.307, 21.365], [0.832, 7.09, 22.752], [1.781, 4.547, 15.338], [7.608, 7.398, 17.429], [9.51, 8.605, 17.648], [6.089, 0.549, 23.129], [4.333, 3.301, 21.363], [2.582, 5.798, 23.117], [9.586, 9.677, 21.658], [7.828, 5.833, 21.174], [2.581, 4.42, 21.652], [7.83, 3.306, 21.367], [0.824, 5.83, 21.172], [4.437, 1.733, 13.061], [4.44, 7.434, 17.561], [9.51, 4.695, 19.55], [9.666, 3.444, 17.981], [2.714, 7.166, 19.433], [2.583, 8.237, 23.183], [2.528, 4.678, 19.403], [2.859, 8.668, 18.014], [0.852, 2.297, 17.643], [6.084, 5.798, 23.131], [9.562, 2.018, 19.424], [6.083, 8.239, 23.188], [4.512, 0.945, 14.825], [6.088, 9.673, 21.66], [7.841, 0.582, 21.176], [0.803, 6.24, 15.765], [6.222, 3.564, 17.297], [6.082, 4.424, 21.657], [5.932, 1.959, 18.707], [9.58, 2.991, 23.185], [2.583, 0.548, 23.125], [7.834, 7.087, 22.759], [2.582, 2.989, 23.183], [1.093, 7.567, 17.538], [9.572, 7.211, 19.122], [0.835, 8.557, 21.361], [9.579, 5.799, 23.127], [2.586, 9.673, 21.658], [-0.323, 0.51, 13.306], [10.294, 1.923, 15.03], [4.517, 10.055, 17.772], [2.575, 3.458, 17.307], [0.525, 3.588, 14.038], [7.83, 0.847, 19.098], [0.144, 10.298, 17.355], [9.604, 7.46, 15.959], [7.764, 0.943, 15.859], [3.746, 9.665, 14.222], [2.072, 2.958, 12.991], [2.385, 9.58, 16.331], [4.486, 0.899, 19.129], [3.043, 1.866, 15.882], [7.176, 7.776, 14.684], [8.028, 4.826, 17.302], [6.232, 9.954, 19.59], [1.145, 10.144, 14.346], [1.224, 0.902, 15.996], [5.282, 5.612, 13.928], [7.05, 5.359, 13.342]]}, "run_times": ["melt and quench of 2 cells with the learned potential PET-MAD, 64 runs (165 atoms): 2,443 to 5,454 s each on 4 vCPUs (AMD EPYC, Intel Xeon).", "r²SCAN relaxation, 128 runs (165 atoms): 82 to 1,142 s each on 16 vCPUs (AMD EPYC, Intel Xeon).", "HSE06 single point, 4 runs (165 atoms): 401 to 666 s each on 16 vCPUs (AMD EPYC)."]}